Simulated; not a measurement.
{"step": "hfac* + NH3* → Hhfac* + NH2*", "abbreviations": {"Hhfac": "hexafluoroacetylacetone (enol), C5H2O2F6", "hfac": "hexafluoroacetylacetonate, C5HO2F6"}, "face": "Ir(100)", "about": "Part of a network of reactions for the thermal atomic layer deposition of Ir on itself. The slab was cut from the crystal at rev-vdW-DF2's lattice (a = 3.859 Å), and is 7.7 Å thick, with its lowest 60% of atoms held. In rev-vdW-DF2 its surface energy is 22% above that of the lowest face that was tried, (111). In rev-vdW-DF2's tests of this slab with Cl, CO and an adatom, a finer k-mesh than the energies' moved an energy of adsorption by up to 0.009 eV (0.5%), a wider cell (where the site was the same) by 0.02 eV (0.9%), and more held layers by 0.06 eV (3.3%), where the percentages are of those energies' mean size. This face is as it was cut. A real clean Ir(100) takes on a denser, nearly hexagonal top layer, which many adsorbates undo, and which wasn't calculated.", "method": "Plane-wave PAW DFT in our DFT code. rev-vdW-DF2 made the structures and vibrations, from starts that learned potentials proposed, and r²SCAN+rVV10, optB88-vdW and RPBE are single points on those structures. optB88-vdW is close kin to rev-vdW-DF2, so their agreement shows little, and RPBE has no dispersion, so it binds large fragments too weakly. A star marks what is adsorbed. Each fragment is alone in its cell on a clean face, where a film that grows is crowded and rough. Energies are electronic, with no zero-point energy unless they say so. The slab is Ir125, with its lowest 75 atoms held, in a cell of 1.86 nm² by 25 Å, with a dipole correction. Its k-mesh is 2×2 shifted for structures and 3×3 shifted for energies, which are extrapolated from a Gaussian smearing of 0.2 eV. Each energy had a search for lower electronic states. rev-vdW-DF2's also tested for a magnet, and the other methods have spin only where it found one. Wavenumbers are with the slab held still, so by the reduced mass the stretch of a bond to one of its atoms is too low, by up to about half where that atom is much the lighter. Reactants and products are each at their lowest found, and apart, from runs that aren't among those timed here. Atoms count as bonded within 1.22 times the sum of their covalent radii plus 0.1 Å, and hollows of different stacking aren't told apart.", "search": "The learned potential PET-MAD began 18 scans and 40 guesses with the bonds half made, and refined the lowest, which it also tried at 24 other places. Another learned potential climbed from 32 copies of the lowest tops. DFT tried 2 of the lowest paths, and a lower one may exist. Moves between sites and conformers are taken to be faster than the step. One calculator jumped between all these structures, which is the likely cause of any warning on its trajectory's energy.", "known_errors": ["Against 15 barriers of small molecules on Ru, Rh, Ir and NiAl, derived from measurements (three are those of functionals that match molecular beams, one of them RPBE), the mean absolute error was 0.41 eV (46% of the mean size) in rev-vdW-DF2, 0.50 (55%) in r²SCAN+rVV10, 0.35 (39%) in optB88-vdW and 0.16 (18%) in RPBE. On average rev-vdW-DF2 put the 7 from the gas 0.56 eV (77%) too low, the 5 splittings on the surface 0.29 eV (31%) too low and the 3 recombinations 0.28 eV (22%) too high. In rev-vdW-DF2, 29 differences between them of over 0.2 eV (0.87 on average) were 58% off, and 86% had the right sign. So rev-vdW-DF2 missed our pass mark (0.2 eV and 25%, with differences under 50% off and 85% right in sign). RPBE met it. Trends between faces are barely tested. No measured case had a halogen, a precursor or a large ligand, or was on Mo or a silicide.", "A random 162 steps were searched again on PET-MAD alone, about three times as hard and from another seed. In rev-vdW-DF2 its top was over 0.1 eV lower (about 14% of a typical barrier) in 24, and that much higher in 11. Only 10 of the lower ones were converged saddles that lead to the products, and those were at most 0.5 eV lower.", "As a test of the program alone, VASP made r²SCAN+rVV10 single points on the same structures for 1099 steps of smaller fragments without spin. Its barriers differed from our DFT code's by a mean 0.004 eV (0.6% of their mean size), and by at most 0.03."], "outcome": "The top is a saddle that was converged on DFT's forces, with a negative curvature along its mode. DFT relaxations from its two sides gave the structures before and after it. Those could stop at 0.05 eV/Å, so either may be a shelf and no true minimum.", "top_above_the_reactants_eV": {"rev-vdW-DF2": 0.9, "r²SCAN+rVV10": 0.93, "optB88-vdW": 0.9, "RPBE": 1.01, "range": "0.11 eV, 12% of their mean size (0.03 eV without RPBE)"}, "reaction_energy_eV": {"rev-vdW-DF2": -0.21, "r²SCAN+rVV10": -0.26, "optB88-vdW": -0.17, "RPBE": -0.01, "range": "0.25 eV, 154% of their mean size (0.09 eV without RPBE)", "signs": "too near zero to tell"}, "rates": {"about": "By transition-state theory, at kT/h over the highest in free energy of the top and the two sides, with no tunnelling, diffusion or count of equivalent paths. Where two fragments meet, a constant is per site, and is to be multiplied by both coverages. The adsorbate's atoms vibrate harmonically on a rigid slab, with imaginary modes and those under 50 cm⁻¹ raised to that, which understates the entropy of what is loosely bound.", "°C": [200, 300, 400], "forward": {"rev-vdW-DF2_zero_point_change_to_the_top_eV": -0.05, "rev-vdW-DF2_prefactor_over_the_top_at_300_°C_per_s": "6.3e+11", "log10_rate_constant_per_s": {"rev-vdW-DF2": [2.7, 4.3, 5.5], "r²SCAN+rVV10": [2.5, 4.1, 5.3], "optB88-vdW": [2.8, 4.4, 5.5], "RPBE": [1.6, 3.4, 4.6], "range": [1.2, 1.0, 0.9], "range_without_RPBE": [0.3, 0.3, 0.2]}}, "backward": {"rev-vdW-DF2_zero_point_change_to_the_top_eV": -0.05, "rev-vdW-DF2_prefactor_over_the_top_at_300_°C_per_s": "2.7e+13", "log10_rate_constant_per_s": {"rev-vdW-DF2": [2.0, 4.1, 5.6], "r²SCAN+rVV10": [1.3, 3.5, 5.0], "optB88-vdW": [2.5, 4.5, 5.9], "RPBE": [3.0, 4.9, 6.3], "range": [1.7, 1.4, 1.3], "range_without_RPBE": [1.2, 1.0, 0.9]}}}, "in_rev-vdW-DF2": {"apart": {"hfac*": "O to 1 Ir (×2); C to 1 Ir (×2); C to 2 Ir", "NH3*": "N to 1 Ir", "NH2*": "N to 2 Ir", "Hhfac*": "O to 1 Ir (×2); C to 1 Ir (×2); C to 2 Ir"}, "along_the_path": {"before": {"eV_against_the_top_on_the_structures_mesh": -1.12, "parting_N15–H18_Å": 1.04, "forming_O6–H18_Å": 1.91, "bonded": "O to 1 Ir (×2); C to 1 Ir (×2); C to 2 Ir; N to 1 Ir"}, "top": {"eV_against_the_top_on_the_structures_mesh": 0.0, "parting_N15–H18_Å": 2.31, "forming_O6–H18_Å": 0.99, "bonded": "O to 1 Ir (×2); C to 1 Ir (×2); C to 2 Ir; N to 1 Ir"}, "after": {"eV_against_the_top_on_the_structures_mesh": -0.79, "parting_N15–H18_Å": 3.34, "forming_O6–H18_Å": 0.98, "bonded": "O to 1 Ir (×2); C to 1 Ir (×3); N to 2 Ir"}}, "at_the_top": {"bonds_to_the_slab_Å": {"O1–Ir(s)": [2.01], "C2–Ir(s)": [2.15], "C3–Ir(s)": [2.34, 2.44], "C5–Ir(s)": [2.08], "O6–Ir(s)": [2.32], "N15–Ir(s)": [1.97]}, "own_bonds_Å": {"O1–C2": 1.35, "C2–C3": 1.47, "C3–C5": 1.47, "C5–O6": 1.44, "C5–C7": 1.53, "C7–F8": 1.34, "C7–F9": 1.36, "C7–F10": 1.36, "C2–C11": 1.54, "C11–F12": 1.35, "C11–F13": 1.35, "C11–F14": 1.36}, "bader_charge_e": -0.92, "bader_charges_e": {"O1": -0.95, "C2": 0.56, "C3": -0.12, "C5": 0.37, "O6": -0.99, "C7": 1.75, "F8": -0.64, "F9": -0.61, "F10": -0.64, "C11": 1.76, "F12": -0.64, "F13": -0.64, "F14": -0.61, "N15": -1.01}, "work_function_eV": {"clean": 5.81, "with_it": 5.6}, "d_band_centre_of_the_bonded_atoms_when_clean_eV": -2.03, "largest_move_of_a_slab_atom_Å": 0.13, "wavenumbers_cm-1": "214i 46 56 59 62 66 80 108 155 162 194 221 227 241 292 299 329 380 401 410 421 435 472 503 516 547 560 562 597 673 687 701 737 758 765 789 901 939 975 1059 1071 1096 1111 1140 1169 1190 1212 1298 1390 1471 3079 3286 3375 3493", "structure_Å": "O1 0.00 0.00 2.00; C2 -0.02 1.35 2.07; C3 1.22 2.14 2.03; H4 1.12 3.14 2.45; C5 2.61 1.66 2.08; O6 2.80 0.23 2.22; C7 3.42 2.37 3.18; F8 3.33 3.70 3.11; F9 2.98 1.98 4.40; F10 4.74 2.03 3.12; C11 -1.02 1.82 3.14; F12 -1.12 3.17 3.20; F13 -2.25 1.31 2.95; F14 -0.60 1.40 4.36; N15 5.98 -0.48 1.96; H16 6.39 0.35 2.39; H17 6.23 -1.34 2.45; H18 3.77 0.06 2.35; Ir(s) -0.09 -0.54 0.07; Ir(s) -0.13 2.24 0.12; Ir(s) 2.71 2.26 0.10; Ir(s) 2.66 -0.56 0.04; Ir(s) 5.41 -0.51 0.07"}}, "notes": ["Whatever has over nine atoms other than H is in a wider cell than the rest. Each energy is taken against its own cell's clean slab."], "notes_on_the_results": {"doubts": ["The minimum just before the top, with the reactants side by side, lies 0.21 eV below them apart, so the barrier from there is that much higher."]}, "run_times": ["a search for a fragment's poses with the learned potential PET-MAD (139 atoms): 1,289 s on 16 vCPUs (AMD EPYC).", "a search for a step's saddles with the learned potential PET-MAD (143 atoms): 3,562 s on 16 vCPUs (Intel Xeon).", "rev-vdW-DF2 search for a saddle and its ends in our DFT code, with the learned potential PET-MAD choosing the steps (143 atoms): 5,792 s on 16 vCPUs (Intel Xeon).", "rev-vdW-DF2 relaxation of a slab in our DFT code (125 atoms): 186 s on 16 vCPUs (Intel Xeon).", "a run of our DFT code that needed more memory, 2 runs (125 to 143 atoms): 450 to 1,087 s each on 16 vCPUs (Intel Xeon).", "rev-vdW-DF2 single point on a slab in our DFT code, with a search for lower electronic states, 2 runs (125 to 143 atoms): 531 to 863 s each on 32 vCPUs (AMD EPYC, Intel Xeon).", "r²SCAN+rVV10 single point on a slab in our DFT code, with a search for lower electronic states, 2 runs (125 to 143 atoms): 405 to 592 s each on 16 vCPUs (AMD EPYC).", "optB88-vdW single point on a slab in our DFT code, with a search for lower electronic states, 2 runs (125 to 143 atoms): 155 to 339 s each on 16 vCPUs (AMD EPYC, Intel Xeon).", "RPBE single point on a slab in our DFT code, with a search for lower electronic states, 2 runs (125 to 143 atoms): 231 to 374 s each on 16 vCPUs (Intel Xeon).", "rev-vdW-DF2 single point on a slab in our DFT code, with a search for lower electronic states (125 atoms): 291 s on 16 vCPUs (Intel Xeon).", "searches for saddles and their ends with a learned potential, and not DFT (143 atoms): 13 s on one shared H100.", "rev-vdW-DF2 force constants of an adsorbate by finite differences in our DFT code, 3 runs (143 atoms): 1,617 to 2,592 s each on 16 vCPUs (AMD EPYC, Intel Xeon)."]}